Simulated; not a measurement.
{"formula": "BaVSi2O7", "space_group": "I4/m", "property": "effective masses", "method": {"name": "r²SCAN+U without spin–orbit coupling or phonons, as the bare bands' conductivity masses, averaged over each edge's carriers at 300 K", "program": "The DFT code and BoltzTraP2 26.3.1"}, "notes": ["A carrier's mass is the harmonic mean over directions.", "The distance to the next band is the least at one k-point, among the states within 0.1 eV of the edge.", "The moments are held in their order, which a real crystal may have lost at 300 K. Another order, even of nearly the same energy, can halve or double a heavy mass.", "Values are capped at 50 mₑ. A heavier mass is only rough, and the interpolation's noise can make it far too light.", "These masses can depend strongly on the U, and with the same U two codes differed by a quarter in one of our tests. Real carriers in such a crystal may hop as small polarons, which are left out.", "Coordinates of k are in the reciprocal axes of the conventional cell.", "The remaining notes are on the crystal's structure and ground state.", "A real form can lie above another if it is made at high pressure or temperature. DFT can also misrank two forms, as r²SCAN puts rutile above anatase, and hcp Co above bcc.", "r²SCAN+U can choose the wrong magnetic order, or give one to a crystal that really has none.", "A U can give moments to a compound with one d electron that really has none, as it does the metal SrVO₃, and VO₂, whose ions really pair."], "caution": "Some of these results are doubtful; see the notes after them.", "values": {"electron_mass_mₑ": 26, "electron_masses_by_direction_mₑ": {"in the ab plane": 31, "along c": 21}, "electron_density_of_states_mass_mₑ": 27, "effective_density_of_conduction_states_at_300_K_per_cm3": 3.4e+21, "conduction_bottom_at": "zone-boundary point k = (0.5, 0.5, 0)", "distance_to_the_next_conduction_band_of_its_spin_eV": 0.0, "hole_mass_mₑ": 13, "hole_masses_by_direction_mₑ": {"in the ab plane": 8.5, "along c": "over 50"}, "hole_density_of_states_mass_mₑ": 9.9, "effective_density_of_valence_states_at_300_K_per_cm3": 7.8e+20, "valence_top_at": "zone-boundary point k = (0, 0, 1)", "distance_to_the_next_valence_band_of_its_spin_eV": 1.72}, "structure": {"cell": {"a": 7.063, "c": 11.456}, "sites": [["Ba", "4d", 0, 0.5, 0.25], ["V", "4e", 0, 0, 0.1602], ["Si", "8h", 0.2586, 0.2917, 0], ["O", "4e", 0, 0, 0.3002], ["O", "8h", 0.2288, 0.5202, 0], ["O", "16i", 0.1624, 0.2139, 0.1183]], "relaxed_in": "r²SCAN+U (U = 1 eV on V)", "starting_structure": "a calculated one from the Materials Project"}, "ground_state": {"method": "r²SCAN+U", "program": "dft", "energy_above_hull_meV_per_atom": 10, "magnetic_order": "antiferromagnetic"}, "notes_on_the_results": {"notes": ["The conduction band comes within 0.02 eV of its bottom at the zone-boundary point k = (0, 0, 1) too.", "Holes, whose edge lies at the zone-boundary point k = (0, 0, 1): 8.49 mₑ in the ab plane and 240 along c, with a harmonic mean of 12.5. Their density-of-states mass, with all bands and valleys, is 9.87 mₑ. At the edge's own wavevector, the next band of its spin lies 2.36 eV lower. Among the states within 0.1 eV of the edge, that vertical distance falls to about 1.72 eV.", "The remaining notes are on the crystal's structure and ground state.", "The crystal lies 10 meV per atom above another structure of this formula, one from the Materials Project in space group Cmcm."], "on_the_method": {"known_error": "We have no test on magnets or on bands as narrow as its electrons' and holes', whose masses depend strongly on the functional and the U, and whose real carriers often hop as small polarons."}}, "run_times": {"this_property": ["r²SCAN+U single point with band energies, 5 runs (22 atoms, 128 k-points, spin-polarised): from 16 s (bands at 1 k-point) to 94 s (bands at 320 k-points) on 16 vCPUs (AMD EPYC), summing to 4.6 min.", "BoltzTraP2, band interpolation and Boltzmann transport (22 atoms, 8 bands, 160 irreducible k-points): 5 s on 4 vCPUs (Intel Xeon).", "Together these used 73 vCPU-minutes."]}}